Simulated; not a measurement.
{"formula": "C8H14F2O5", "space_group": "P-1", "property": "spin–orbit splittings at the band edges", "method": {"name": "r²SCAN with spin–orbit coupling", "program": "dft", "known_error": "In our tests on 11 semiconductors with no atom heavier than tellurium, r²SCAN's split-off energies were typically 5% under the measured ones (in Carrier and Wei, arXiv:cond-mat/0403409), while its gaps are usually too narrow, and its spin splittings have had only one test against measurement (Sakano et al., arXiv:1205.3005)."}, "notes": ["The bands, and so the gap, were made self-consistent with spin–orbit coupling, with no atom moved.", "The crystal has an inversion, which with time reversal keeps every level twofold, so no band's spins are split.", "Coordinates of k are in the reciprocal axes of the conventional cell.", "The remaining notes are on the crystal's structure and ground state.", "In a crystal of molecules, the gap in r²SCAN+rVV10 was typically 35 to 45% narrower than by G₀W₀ in our tests."], "values": {"r²SCAN_gap_without_the_coupling_eV": 6.4, "r²SCAN_gap_with_the_coupling_eV": 6.4, "valence_top_at": "Γ", "conduction_bottom_at": "near k = (0.12, 0.5, 0.54)", "valence_spin_splitting_meV": 0, "valence_spin_splitting_coefficient_α_eV_Å": 0, "conduction_spin_splitting_meV": 0, "conduction_spin_splitting_coefficient_α_eV_Å": 0}, "structure": {"cell": {"a": 6.67, "b": 8.357, "c": 9.259, "alpha": 82.47, "beta": 71.98, "gamma": 78.32}, "sites": [["C", "2i", 0.0125, 0.3342, 0.2963], ["C", "2i", 0.0514, 0.7277, 0.5387], ["C", "2i", 0.2633, 0.1723, 0.8744], ["C", "2i", 0.3381, 0.3188, 0.9098], ["C", "2i", 0.3579, 0.9285, 0.7195], ["C", "2i", 0.3613, 0.7167, 0.3282], ["C", "2i", 0.4435, 0.0589, 0.7707], ["C", "2i", 0.456, 0.4057, 0.7615], ["H", "2i", 0.0255, 0.4637, 0.284], ["H", "2i", 0.0596, 0.2936, 0.5198], ["H", "2i", 0.0551, 0.8594, 0.5273], ["H", "2i", 0.1039, 0.6826, 0.7589], ["H", "2i", 0.1676, 0.2659, 0.238], ["H", "2i", 0.1964, 0.4032, 0.9703], ["H", "2i", 0.249, 0.7717, 0.2627], ["H", "2i", 0.2512, 0.9863, 0.6513], ["H", "2i", 0.2657, 0.8643, 0.8212], ["H", "2i", 0.3496, 0.4521, 0.6904], ["H", "2i", 0.4434, 0.9984, 0.1657], ["H", "2i", 0.4573, 0.3752, 0.2796], ["H", "2i", 0.4877, 0.1801, 0.4689], ["H", "2i", 0.4915, 0.3487, 0.0497], ["O", "2i", 0.2623, 0.6417, 0.4658], ["O", "2i", 0.4536, 0.846, 0.3607], ["O", "2i", 0.4752, 0.2575, 1.0004], ["O", "2i", 0.4675, 0.4658, 0.199], ["O", "2i", 0.4709, 0.184, 0.367], ["F", "2i", 0.1038, 0.2305, 0.8057], ["F", "2i", 0.1725, 0.086, 0.0059]], "relaxed_in": "r²SCAN+rVV10", "starting_structure": "a measured one from the Crystallography Open Database"}, "ground_state": {"method": "r²SCAN+rVV10", "program": "dft", "energy_above_hull_meV_per_atom": 234, "magnetic_order": "none"}, "notes_on_the_results": {"notes": ["Without the coupling, neither edge is a threefold level that lies clear of the other bands, so no split-off energy is given.", "The remaining notes are on the crystal's structure and ground state.", "Its volume ends 5% smaller than in the measured structure from which it began. The calculation leaves out thermal and zero-point expansion."]}, "run_times": {"this_property": ["r²SCAN single point, 2 runs (58 atoms): 5 s (24 k-points) and 17 s (96 k-points) on 16 vCPUs (AMD EPYC).", "r²SCAN single point with band energies, 2 runs (58 atoms, 24 k-points): 16 s (bands at 59 k-points) and 22 s (bands at 104 k-points) on 16 vCPUs (AMD EPYC).", "r²SCAN+SOC single point with band energies (58 atoms, 24 k-points, with a search for the band edges over many further k-points): 21 s on 16 vCPUs (AMD EPYC).", "Together these used 22 vCPU-minutes."]}}